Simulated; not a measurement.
{"title": "Electromigration barriers: the Cu vacancy on Cu(111)", "crystal": {"formula": "Cu", "structure": "fcc", "space group": "Fm-3m (225)", "r²SCAN conventional cell's edges in Å, and its angles": [3.576, 3.576, 3.576, 90.0, 90.0, 90.0]}, "face": "An ideal cut, bare and relaxed, with no search for a reconstruction. Of the 3 densest lattice planes that were compared, this has the lowest r²SCAN surface energy, as the mean of a cut's two sides.", "method": "Plane-wave PAW DFT, in a periodic slab of 80 atoms, 8.2 Å thick, with its lowest layers held, about 15 Å of vacuum and a dipole correction, at the perfect crystal's lattice at 0 K, with no spin–orbit coupling or zero-point energy. The learned potential PET-MAD proposed the starting structures, and gives none of the values. Structures and vibrations are r²SCAN's, without spin, with 0.25 eV of Gaussian smearing and k-points about 0.21 Å⁻¹ apart. Energies are single points on an interpolated mesh that is twice as fine, extrapolated from 0.15 eV of smearing to none, each with a search for lower electronic and magnetic states at 0.36 Å⁻¹. PBEsol and RPBE take those structures, scaled to their own volumes of the crystal. The smooth cutoff's middle is 450 eV in r²SCAN and 360 eV in the others.", "lab_check": "This method missed its lab check. The main method differed from 11 measured barriers of a metal's own adatom, on faces of Al, Cu, Ir, Rh and W, by 22% on average (9 too high), and gave no value for 1 more. Our limit for passing is 20%. Vacancies, formation energies and compounds' faces are unchecked.", "our_tests": "In r²SCAN, on pure metals, larger slabs moved 47 defects' easiest barriers on average by 5% of their mean size (0.29 eV at most, and 8 by over 10%), their formation energies by 10% (0.22 eV, and 22), and 39 activation energies by 4% (0.28 eV, and 7). Denser k-points moved barriers and activation energies by under 1% on average, and δD's prefactor by up to twofold. Compounds' faces weren't tested so. A search can miss a lower form or route. ", "about": "As this defect travels it carries 1 Cu atom the other way. A migration barrier is the highest saddle of the lowest route found on which the defect advances without end, over the lowest form that has the same atoms, which needn't lie on that route. How much it carries depends on its number too, so the activation energy adds its formation energy, with atoms taken from or given to the bulk. δD is its number per area in equilibrium, with its vibrations' entropy, times its diffusion coefficient and an atom's volume, on a terrace with no steps or thermal expansion. Neither δD nor the activation energy is given where it forms for under 0.15 eV in this slab, since a face with so cheap a defect wouldn't stay as it was cut. Rates are from classical harmonic transition-state theory, with the forms in equilibrium with each other, and are poor for barriers under about 0.15 eV. All methods use r²SCAN's vibrations of all the free atoms, in which any mode under 0.5 THz counts as that, but for a saddle's unstable one. Diffusion is that of a walk on the listed hops. A hop with no prefactor of its own takes that of r²SCAN's limiting one, and a form with no vibrations of its own takes the entropy of r²SCAN's lowest. The walk's count of parallel paths can be threefold off. The temperatures stand for a working chip, an accelerated test and the hottest step in making its wiring, at zero pressure. The current's force isn't calculated here. Lengths are in Å, volumes in Å³, charges in e and moments in μB. Bader charges are rough, and are left out where the program found their basins unstable.", "search": {"about": "The potential tried hops of near atoms into an empty site, and of two in a chain where one alone fell back. The defect had to stay within about 5 Å across, with at most three further misplaced atoms or empty sites, and no deeper than 1.6 Å. It sought no saddle over 7 eV. r²SCAN screened the likely hops by single points, and refined the lowest routes by climbing-image elastic bands.", "on the potential": {"forms": 1, "elastic bands": 4}, "in r²SCAN": {"single points": 3, "relaxations": 1, "elastic bands": 1}}, "formation energy of its lowest form, eV": {"r²SCAN": 0.87, "PBEsol": 0.92, "RPBE": 0.72, "spread": "0.21 eV, or 25% of their mean size"}, "supercell": [[10.1135, 0.0, 0.0], [-5.0567, 8.7585, 0.0], [0.0, 0.0, 23.0]], "top layers of the clean face, in r²SCAN": {"Cu": {"mean Bader charge": -0.02}}, "forms, with energies over each method's lowest": [{"form": 1, "energy, eV": {"r²SCAN": 0.0, "PBEsol": 0.0, "RPBE": 0.0}, "in r²SCAN": {"parts": [{"part": "Cu vacancy", "site's depth under the top": 0.0, "neighbours": {"Cu": "3 at 2.49, 6 at 2.55"}, "neighbours in the perfect cell": {"Cu": "3 at 2.51, 6 at 2.53"}}], "structure": {"elements, in order": "Cu79", "positions": [[-2.5284, 7.2988, 6.5], [-3.7926, 6.5689, 8.5644], [-1.2642, 5.1091, 6.5], [-2.5284, 4.3793, 8.5644], [0.0, 7.2988, 6.5], [-1.2642, 6.5689, 8.5644], [0.0, 2.9195, 6.5], [-1.2642, 2.1896, 8.5644], [1.2642, 5.1091, 6.5], [0.0, 4.3793, 8.5644], [2.5284, 7.2988, 6.5], [1.2642, 6.5689, 8.5644], [1.2642, 0.7299, 6.5], [0.0, 0.0, 8.5644], [2.5284, 2.9195, 6.5], [1.2642, 2.1896, 8.5644], [3.7926, 5.1091, 6.5], [2.5284, 4.3793, 8.5644], [5.0567, 7.2988, 6.5], [3.7926, 6.5689, 8.5644], [3.7926, 0.7299, 6.5], [2.5284, 0.0, 8.5644], [5.0567, 2.9195, 6.5], [3.7926, 2.1896, 8.5644], [6.3209, 5.1091, 6.5], [5.0567, 4.3793, 8.5644], [6.3209, 0.7299, 6.5], [5.0567, 0.0, 8.5644], [7.5851, 2.9195, 6.5], [6.3209, 2.1896, 8.5644], [8.8493, 0.7299, 6.5], [7.5851, 0.0, 8.5644], [-1.2678, 8.0265, 10.6103], [-2.5468, 7.2884, 12.6925], [-0.0015, 5.8371, 10.6087], [-1.2742, 5.1149, 12.6585], [-2.5163, 4.3571, 14.6658], [1.264, 8.0274, 10.6086], [-0.0009, 7.3005, 12.6514], [-1.2383, 6.5689, 14.666], [1.2643, 3.6492, 10.6057], [0.001, 2.9197, 12.6536], [-1.2654, 2.1889, 14.7007], [2.5298, 5.8373, 10.6087], [1.2643, 5.1081, 12.6535], [0.0016, 4.3783, 14.6945], [3.7959, 8.0266, 10.6102], [2.5293, 7.3006, 12.6512], [1.2645, 6.5705, 14.7012], [2.5261, 1.4593, 10.6089], [1.2644, 0.7184, 12.6587], [-0.012, 0.0229, 14.6659], [3.7917, 3.6515, 10.6088], [2.5279, 2.9199, 12.6539], [1.2644, 2.1914, 14.695], [5.0603, 5.841, 10.6178], [3.8023, 5.1148, 12.6583], [2.5267, 4.3785, 14.6955], [-3.7925, 8.0245, 10.6181], [5.075, 7.2882, 12.692], [3.7669, 6.5686, 14.6662], [5.0556, 1.4601, 10.6087], [3.7938, 0.7278, 12.6515], [2.5409, 0.0224, 14.6665], [6.3209, 3.6531, 10.61], [5.0589, 2.919, 12.6513], [3.794, 2.1888, 14.7012], [-2.5321, 5.8412, 10.6181], [6.3208, 5.1299, 12.6921], [5.0425, 4.3578, 14.666], [7.586, 1.4602, 10.6085], [6.3209, 0.7296, 12.6564], [5.0575, 0.0004, 14.6966], [-1.2633, 3.6515, 10.6088], [7.5829, 2.9192, 12.651], [6.3209, 2.189, 14.6963], [0.0023, 1.4592, 10.6088], [8.8481, 0.728, 12.6512], [7.5848, 0.0003, 14.6963]]}}}], "hops, with energies likewise": [{"hop": 1, "from form": 1, "to form": 1, "moves": ["Cu goes 2.58 Å, from Cu's site to Cu's site"], "saddle, eV": {"r²SCAN": 0.74, "PBEsol": 0.75, "RPBE": 0.63}, "r²SCAN Vineyard prefactor from form 1, THz": 7.6}], "directions": {"in any direction": {"the hops in one period of r²SCAN's route, each in some orientation and sense": [1], "limiting hop": {"r²SCAN": 1, "PBEsol": 1, "RPBE": 1}, "migration barrier, eV": {"r²SCAN": 0.74, "PBEsol": 0.75, "RPBE": 0.63, "spread": "0.12 eV, or 17% of their mean size"}, "activation energy, with its formation, eV": {"r²SCAN": 1.61, "PBEsol": 1.68, "RPBE": 1.35, "spread": "0.33 eV, or 21% of their mean size"}, "rates": {"r²SCAN unstable mode, i THz": 2.6, "r²SCAN Vineyard prefactor from form 1, in the fixed cell, THz": 7.6, "log10 of the passages over one such saddle each way, per second, over the number of defects in the lowest form": {"100 °C": {"r²SCAN": 2.9, "PBEsol": 2.7, "RPBE": 4.3, "spread": 1.6}, "300 °C": {"r²SCAN": 6.4, "PBEsol": 6.3, "RPBE": 7.3, "spread": 1.0}, "400 °C": {"r²SCAN": 7.4, "PBEsol": 7.2, "RPBE": 8.1, "spread": 0.9}}}, "log10 of the defect's own diffusion coefficient at 300 °C, in cm²/s": {"r²SCAN": -8.6, "PBEsol": -8.8, "RPBE": -7.7}, "log10 of δD, in cm³/s": {"100 °C": {"r²SCAN": -31.2, "PBEsol": -32.1, "RPBE": -27.7, "spread": 4.4}, "300 °C": {"r²SCAN": -23.6, "PBEsol": -24.2, "RPBE": -21.3, "spread": 2.9}, "400 °C": {"r²SCAN": -21.5, "PBEsol": -22.0, "RPBE": -19.6, "spread": 2.4}}, "limiting saddle, in r²SCAN": {"moving atoms": [{"element": "Cu", "off the straight line": 0.13, "neighbours": {"Cu": "1 at 2.31, 1 at 2.33, 1 at 2.42, 2 at 2.63"}, "Bader charge": 0.05}], "structure": {"elements, in order": "Cu79", "positions": [[-2.5284, 7.2988, 6.5], [-3.7926, 6.5689, 8.5644], [-1.2642, 5.1091, 6.5], [-2.5284, 4.3793, 8.5644], [0.0, 7.2988, 6.5], [-1.2642, 6.5689, 8.5644], [0.0, 2.9195, 6.5], [-1.2642, 2.1896, 8.5644], [1.2642, 5.1091, 6.5], [0.0, 4.3793, 8.5644], [2.5284, 7.2988, 6.5], [1.2642, 6.5689, 8.5644], [1.2642, 0.7299, 6.5], [0.0, 0.0, 8.5644], [2.5284, 2.9195, 6.5], [1.2642, 2.1896, 8.5644], [3.7926, 5.1091, 6.5], [2.5284, 4.3793, 8.5644], [5.0567, 7.2988, 6.5], [3.7926, 6.5689, 8.5644], [3.7926, 0.7299, 6.5], [2.5284, 0.0, 8.5644], [5.0567, 2.9195, 6.5], [3.7926, 2.1896, 8.5644], [6.3209, 5.1091, 6.5], [5.0567, 4.3793, 8.5644], [6.3209, 0.7299, 6.5], [5.0567, 0.0, 8.5644], [7.5851, 2.9195, 6.5], [6.3209, 2.1896, 8.5644], [8.8493, 0.7299, 6.5], [7.5851, 0.0, 8.5644], [-1.2737, 8.0181, 10.6239], [-2.542, 7.2495, 12.7484], [-0.0139, 5.8361, 10.6239], [-1.3137, 5.122, 12.7485], [-3.0471, 5.5396, 14.6763], [1.272, 8.0332, 10.6061], [0.0397, 7.3217, 12.641], [-1.029, 6.7048, 14.7128], [1.264, 3.6534, 10.6102], [-0.0006, 2.9453, 12.6669], [-1.2405, 2.2039, 14.6745], [2.515, 5.8446, 10.6058], [1.2472, 5.1241, 12.6627], [0.0069, 4.4141, 14.7043], [3.8037, 8.0366, 10.6104], [2.562, 7.3154, 12.6541], [1.3735, 6.6016, 14.7076], [2.5318, 1.4576, 10.6102], [1.2862, 0.7165, 12.6669], [0.0242, 0.0135, 14.6745], [3.7908, 3.6484, 10.6038], [2.5254, 2.9178, 12.652], [1.267, 2.1913, 14.6998], [5.0387, 5.848, 10.5867], [3.764, 5.1153, 12.6373], [2.51, 4.3771, 14.699], [-3.7828, 8.0202, 10.6295], [5.0896, 7.2825, 12.6853], [3.8519, 6.5608, 14.6785], [5.0549, 1.4454, 10.6058], [3.7971, 0.7077, 12.6626], [2.562, -0.0114, 14.7043], [6.3197, 3.6293, 10.5867], [5.0478, 2.8917, 12.6373], [3.7815, 2.1748, 14.699], [-2.5293, 5.8385, 10.6195], [6.2524, 5.0696, 12.5634], [4.9727, 4.3307, 14.6315], [7.5976, 1.4655, 10.6104], [6.3522, 0.7508, 12.6541], [5.1398, 0.0783, 14.7076], [-1.2667, 3.6621, 10.6295], [7.5874, 2.9562, 12.6854], [6.3435, 2.2451, 14.6786], [0.0138, 1.4678, 10.614], [8.8748, 0.7446, 12.6512], [7.6389, 0.0311, 14.6979]]}}}}, "repeated in a wider and thicker slab of 150 sites, with no vibrations": {"formation energy, eV": {"r²SCAN": 0.89, "PBEsol": 0.94, "RPBE": 0.74}, "migration barrier, eV": {"in any direction": {"r²SCAN": 0.74, "PBEsol": 0.75, "RPBE": 0.63}}}, "run_times": ["r²SCAN relaxation of the crystal, and its stresses in each functional, in the DFT code (1 atoms): 13 s on 16 vCPUs (AMD EPYC).", "r²SCAN relaxation of the clean face in the DFT code, 2 runs (5 to 6 atoms): 6 to 10 s each on 16 vCPUs (AMD EPYC).", "r²SCAN relaxation, 4 runs (79 to 150 atoms): 8 to 12 s each on one H200.", "r²SCAN single point, with a search for lower electronic states, in the DFT code, 6 runs (79 to 150 atoms): 23 to 41 s each on one H200.", "PBEsol single point, with a search for lower electronic states, in the DFT code, 6 runs (79 to 150 atoms): 13 to 27 s each on one H200.", "RPBE single point, with a search for lower electronic states, in the DFT code, 6 runs (79 to 150 atoms): 15 to 28 s each on one H200.", "r²SCAN vibrations in the DFT code, 3 runs (79 to 80 atoms): 17 to 227 s each on one H200.", "search for forms and paths on a learned potential, 2 runs (79 to 149 atoms): 131 to 190 s each on 16 vCPUs (AMD EPYC, Intel Xeon).", "r²SCAN single points on proposed structures in the DFT code, 2 runs (79 to 149 atoms): 14 s each on one H200.", "r²SCAN climbing-image elastic band in the DFT code, 2 runs (79 to 149 atoms): 26 to 28 s each on one H200."]}